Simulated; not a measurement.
{"formula": "ZnIn2Te4", "space_group": "I-42m", "property": "band gap under pressure", "method": {"name": "r²SCAN+rVV10, from cells of slightly less and more volume with the shape and atoms relaxed, at 0 K", "program": "dft", "known_error": "In our tests of r²SCAN on nine mostly stiff crystals without moments, the gap's dE/d ln V was on average 1.0 eV from the measured one and its dE/dP 7 meV per GPa, though a soft crystal's error per GPa can be many times that."}, "notes": ["The slopes leave out spin–orbit coupling, which can change them.", "The remaining notes are on the crystal's structure and ground state.", "Without spin–orbit coupling, a narrow gap in r²SCAN+rVV10 of a compound of Sb, Te, Hg or Tl can be too wide as well as too narrow.", "With spin–orbit coupling a gap in r²SCAN+rVV10 is usually too narrow, so it needn't be nearer the real one than the gap without."], "structure": {"cell": {"a": 6.195, "c": 12.246}, "sites": [["Zn", "2a", 0, 0, 0], ["In", "4d", 0, 0.5, 0.25], ["Te", "8i", 0.2363, 0.2363, 0.3927]], "relaxed_in": "r²SCAN+rVV10", "starting_structure": "a calculated one from the Alexandria database"}, "values": {"gap_slope_with_pressure_meV_per_GPa": null, "gap_slope_with_log_volume_eV": null, "least_direct_gap_slope_with_log_volume_eV": -1.62, "hydrostatic_bulk_modulus_GPa": 32.4}, "ground_state": {"method": "r²SCAN+rVV10", "program": "dft", "energy_above_hull_meV_per_atom": 0, "band_gap_eV": 1.1, "band_gap_with_spin_orbit_eV": 0.84, "magnetic_order": "none"}, "notes_on_the_results": {"notes": ["With 2% less and more volume (steps of 0.02 in ln V), and the shape and atoms relaxed, the pressure changes by +0.68 and −0.61 GPa, which is a bulk modulus of 32.4 GPa. Each 1% of volume changes a by 0.34% and c by 0.32%.", "The r²SCAN+rVV10 gap changes by −46 meV when squeezed and by −33 meV when stretched. Those make no single slope, as the bottom of the conduction bands moves to another k-point when squeezed. The squeezed side alone gives a dE/d ln V of 2.31 eV and the stretched side −1.67, and neither counts as a result.", "The least direct gap changes by +31 meV when squeezed and by −33 meV when stretched, so its dE/d ln V is −1.62 eV and its dE/dP is 49.9 meV per GPa."]}, "run_times": {"this_property": ["r²SCAN+rVV10 relaxation in a fixed cell, 5 runs (7 atoms, 200 k-points): from 6 s (1 step) to 11 s (3 steps) on 16 vCPUs (AMD EPYC), summing to 44 s.", "r²SCAN+rVV10 single point with band energies, 3 runs (7 atoms, 36 k-points, bands at 31 k-points): 10 to 13 s each on 4 vCPUs (AMD EPYC), summing to 35 s.", "Together these used 14 vCPU-minutes."]}}